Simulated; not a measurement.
{"formula": "EuBi2O4Cl", "space_group": "P4/mmm", "property": "Mössbauer parameters", "of": {"nucleus": "151Eu"}, "method": {"name": "r²SCAN", "program": "dft", "known_error": "In our tests its isomer shifts missed 26 measured ones by 1.3 mm/s on average, of a range of 14."}, "notes": ["The parameters are for atoms at rest. Velocities are for the γ ray of 21.54 keV. The coupling is eQVzz, for the ground level's tabulated quadrupole moment Q of +903 mb (Stone, IAEA, INDC(NDS)-0833, 2021).", "The isomer shift is against EuF₃, from the density at the nucleus by a straight line that is fitted to the measured shifts of 26 sites. It spreads the shifts of Eu(II) about half as widely again as they are measured. For Eu(III) it has held only in oxides and a fluoride. Beside Cl and Br, r²SCAN left that ion partly divalent, and its shift 4 mm/s too low. We haven't compared this nucleus's calculated couplings with measured ones.", "Spin–orbit coupling is left out, which can move the gradients at and beside Eu and Bi. In our tests it moved some heavy elements' by next to nothing, and Bi's in Bi₂Se₃ by over half.", "The gradients are those of the magnetic state, whose order, uneven filling of the orbitals or slight distortion can give a site a gradient or an asymmetry that the structure's symmetry forbids.", "The line was fitted to shifts from −13.6 to +0.8 mm/s, so one outside that range may be further off.", "The remaining notes are on the crystal's structure and ground state.", "r²SCAN puts Eu's filled 4f levels too high, which narrows the gap of a compound of divalent Eu or closes it, and its volume can be 5% too small. It also binds trivalent Eu too weakly, by about 0.6 eV for each Eu atom beyond its usual error, in our test against measurement.", "Beside the open 4f shell of trivalent Ce, Eu or Yb, the gap in r²SCAN usually opens at the 4f levels, and was 4 to 8 times too narrow in our tests on five oxides.", "r²SCAN can choose the wrong magnetic order, or give one to a crystal that really has none."], "caution": "The crystal's structure or ground state is in some doubt; see the notes after the results.", "values": {"sites": {"Eu": {"isomer_shift_mm_per_s": 1.5, "quadrupole_coupling_mm_per_s": null}}}, "structure": {"cell": {"a": 3.891, "c": 9.032}, "sites": [["Eu", "1a", 0, 0, 0], ["Bi", "2h", 0.5, 0.5, 0.2794], ["O", "4i", 0, 0.5, 0.1583], ["Cl", "1b", 0, 0, 0.5]], "relaxed_in": "r²SCAN", "starting_structure": "a measured one from the Crystallography Open Database"}, "ground_state": {"method": "r²SCAN", "program": "dft", "energy_above_hull_meV_per_atom": 0, "magnetic_order": "antiferromagnetic"}, "notes_on_the_results": {"notes": ["At Eu the calculation gives a quadrupole coupling eQVzz of −9.69 mm/s, from Vzz = −7.71 along c and η = 0.03, with Vzz in 10²¹ V/m².", "No quadrupole coupling is given as a value, since the f shell isn't half full, and this calculation can't be relied on for which of its orbitals are filled.", "No hyperfine field is given, since in our tests at Eu and Gd its contact part was 3 to 8 times the whole measured field.", "The remaining notes are on the crystal's structure and ground state.", "Its Eu has a moment of about 6 μB, which marks it as trivalent, or nearly so. The real trivalent ion has no moment in its ground state, since its orbital moment, which is left out here, cancels its spin. r²SCAN also puts its one empty majority-spin 4f level at or just above the Fermi level, which closes any real gap or makes it far too narrow."]}, "run_times": {"this_property": ["r²SCAN single point with electric field gradients (16 atoms, 150 k-points, spin-polarised): 12 s on 16 vCPUs (AMD EPYC)."]}}